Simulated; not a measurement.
{"formula": "WFe3Pt12", "space_group": "P4/mmm", "property": "relaxed structure and formation energy", "method": {"name": "r²SCAN", "program": "our DFT code", "known_error": "On magnetic metals in our tests, it missed measured formation enthalpies by 0.08 eV per atom and volumes by 2% on average. Its competing phases and elements may have used any of our builds. Put on one zero, their energies agreed within 0.13 meV per atom in nine of ten, but about one magnetic run in fifty ended in another state."}, "notes": ["A learned potential took the relaxation's first steps, and DFT finished it. No distortion of lower symmetry was looked for, except any that an order of spins or orbitals brings, so the crystal may be unstable against one.", "The values with spin–orbit coupling rest on a further run, with no atom moved and the spins started along c. All the others leave it out. In our tests on six compounds, our DFT code and VASP differed by 0.01 eV per atom on average in the coupling's effect on the formation energy.", "The hull is built from a list of measured and predicted phases of these elements, in the same method. Most of those were relaxed by a learned potential and then loosely by DFT, which in a few left the potential's cell as it was.", "In our tests the cohesive energies of 22 transition metals missed by 0.4 eV per atom on average, and a compound carries its elements' errors in proportion.", "The states at the Fermi level are averaged over about 0.1 eV.", "A label such as Fe1 counts that element's sites, in the structure's order.", "The formation energy is relative to bcc W, ferromagnetic bcc Fe and fcc Pt.", "Our list of phases has no other structure of this formula, so none was compared.", "r²SCAN puts the magnetic metals Cr, Fe and Co too low in energy beside many of their compounds, so one that has been made can seem unstable, most of all where that element is among its competing phases. In our tests, the formation energies of CoSb, Co₂P, Zr₂Co, HfCo₂, FeGe, FeSi and Cr₃Si lay about 0.1 to 0.2 eV per atom above measured ones, but those of Pt's alloys with Cr or Fe (CrPt₃, FePt, FePt₃ and Fe₃Pt) lay about as far below.", "r²SCAN can give a metal moments that are too large, or that the real one lacks, and can choose the wrong order."], "values": {"formation_energy_eV_per_atom": -0.281, "energy_above_hull_meV_per_atom": 17, "cohesive_energy_eV_per_atom": 5.91, "band_gap_eV": 0.0, "states_at_fermi_level_per_eV_per_atom": 0.63, "unenhanced_sommerfeld_coefficient_mJ_per_K2_per_mol_of_atoms": 1.49, "density_g_per_cm3": 18.83, "volume_Å3_per_atom": 14.84, "magnetic_order": "antiferromagnetic", "kind_of_order_is_decided_in_this_method": true, "net_moment_μB_per_formula_unit": 0.0, "formation_energy_with_spin_orbit_eV_per_atom": -0.263, "band_gap_with_spin_orbit_eV": 0.0, "states_at_fermi_level_with_spin_orbit_per_eV_per_atom": 0.62, "dimensions_of_bonding": 3, "is_polar": false, "nearest_neighbours_Å": {"Fe–Pt": 2.68, "Pt–Pt": 2.75, "W–Pt": 2.75}, "neighbours": {"W": "12 Pt (8 at 2.75 and 4 at 2.76 Å) [cuboctahedron]", "Fe1 and Fe2": "12 Pt at 2.68 to 2.86 Å [cuboctahedron]", "Pt1": "8 Pt at 2.75 Å and 4 W at 2.76 Å [cuboctahedron]", "Pt2 and Pt3": "8 Pt at 2.75 to 2.77 Å and 4 Fe at 2.76 Å [cuboctahedron]", "Pt4": "2 W at 2.75 Å, 8 Pt (2 at 2.75, 4 at 2.76 and 2 at 2.77 Å) and 2 Fe at 2.86 Å [cuboctahedron]", "Pt5": "4 Fe (2 at 2.68 and 2 at 2.75 Å) and 8 Pt (2 at 2.75 and 6 at 2.76 Å) [cuboctahedron]"}, "shortest_distances_of_other_pairs_Å": {"Fe–Fe": 3.78, "W–W": 3.9}, "lowest_mixture_of_other_formulas": [{"formula": "FePt3", "space_group": "Pm-3m", "share_of_atoms": 0.75, "formation_energy_eV_per_atom": -0.297, "structure_is_from": "the Materials Project"}, {"formula": "WPt4", "space_group": "I4/m", "share_of_atoms": 0.156, "formation_energy_eV_per_atom": -0.276, "structure_is_by_analogy": true}, {"formula": "WPt2", "space_group": "Immm", "share_of_atoms": 0.094, "formation_energy_eV_per_atom": -0.348, "structure_is_from": "the Materials Project"}], "energy_above_that_mixture_meV_per_atom": 17}, "structure": {"cell": {"a": 3.9, "c": 15.61}, "sites": [["W", "1a", 0, 0, 0], ["Fe", "1b", 0, 0, 0.5], ["Fe", "2g", 0, 0, 0.2576], ["Pt", "1c", 0.5, 0.5, 0], ["Pt", "1d", 0.5, 0.5, 0.5], ["Pt", "2h", 0.5, 0.5, 0.2503], ["Pt", "4i", 0, 0.5, 0.1239], ["Pt", "4i", 0, 0.5, 0.3758]], "relaxed_in": "r²SCAN", "before_relaxation": {"source": "a calculated one from the Alexandria database", "space_group": "P4/mmm", "cell": {"a": 3.937, "c": 15.693}, "sites": [["W", "1a", 0, 0, 0], ["Fe", "1b", 0, 0, 0.5], ["Fe", "2g", 0, 0, 0.2561], ["Pt", "1c", 0.5, 0.5, 0], ["Pt", "1d", 0.5, 0.5, 0.5], ["Pt", "2h", 0.5, 0.5, 0.2503], ["Pt", "4i", 0, 0.5, 0.1244], ["Pt", "4i", 0, 0.5, 0.3755]]}}, "run_times": {"relaxation_and_ground_state": ["The learned potential PET-OMat, first guess at the structure, which DFT may not use (16 atoms): 11 s on 4 vCPUs (AMD EPYC).", "Our DFT code, r²SCAN single point, 7 runs (16 atoms): from 23 s (196 k-points, light settings) to 1.8 min (196 k-points, spin-polarised, light settings) on 4 vCPUs (Intel Xeon), summing to 6.8 min.", "Our DFT code, r²SCAN single point, 14 runs (spin-polarised): from 21 s (32 atoms, 100 k-points, light settings) to 3.1 min (32 atoms, 324 k-points) on 16 vCPUs, summing to 14 min.", "Our DFT code, r²SCAN relaxation, 2 runs (spin-polarised): 33 s (16 atoms, 196 k-points, 4 steps) and 60 s (32 atoms, 80 k-points, 5 steps) on 16 vCPUs (Intel Xeon).", "Our DFT code, r²SCAN single point with band energies (32 atoms, 324 k-points, bands at 112 k-points, spin-polarised): 3.8 min on 16 vCPUs (Intel Xeon).", "Our DFT code, r²SCAN single point with density of states (32 atoms, 42 k-points, 336-point k-mesh for the density of states, spin-polarised): 75 s on 16 vCPUs (Intel Xeon).", "Our DFT code, r²SCAN+SOC single point with density of states (32 atoms, 42 k-points, 336-point k-mesh for the density of states): 4.8 min on 16 vCPUs (Intel Xeon).", "Together these used 7.2 vCPU-hours."]}}